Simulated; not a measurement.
{"film": "amorphous In–Ga–Zn oxide (In:Ga:Zn = 1:2:1)", "defect": "an oxygen vacancy", "method": "Plane-wave PAW DFT in VASP 6.6.1, with the potentials In_d, Ga_d_GW, Zn, O and H, at 450 eV, in a periodic amorphous cell of about 72 metal atoms, made self-consistent at the one k-point (¼, ¼, ¼). Each run begins with a rough one in PBEsol, which in a charged cell gives a BRMIX warning, as it starts from neutral atoms. Every run is a single point at a structure that r²SCAN relaxed in our DFT code, in a cell that a learned potential had quenched. A defect's structure is a minimum from a search about one site. It needn't be the lowest there, nor its charge the stable one. The cell has one defect for about 100 O, and a uniform background cancels any charge. Its O are matched to the perfect film's by the least movement, which also names any vacant site, and a distance from the defect is from the nearest of that site and its H. r²SCAN and LAK are meta-GGAs, and HSE06 is a screened hybrid. A quadrupole coupling, as NMR sees it, is C_Q = eQV_zz/h, where V_zz is the largest principal value in size of the electric field gradient at the nucleus, with the atoms at rest and no spin. η is that tensor's asymmetry, from 0 to 1, and near 1 the sign of C_Q means little. Q is 2.85783 for ²H, −25.58 for ¹⁷O, 772 for ¹¹⁵In, 107 for ⁷¹Ga and 122 for ⁶⁷Zn, in mb (Pyykkö, Mol. Phys. 116, 1328, 2018), the last good to 8%. The cores are frozen, so their polarisation is left out. The atoms described are any H, any hydroxyl's O, the nearest metal to any H on metal and, where electrons are trapped, the nearby metal or pair of metals whose spheres gain most s electrons in r²SCAN. Beside an H, those must also match the metals that hold the electrons in our DFT code. If that leaves no O or no metal, the most changed one is added, which is that within 4 Å whose 1s level the defect moves most, up or down. In, Ga and Zn count as bonded to O within 2.65, 2.35 and 2.5 Å, and to H within 2.45, 2.2 and 2.25, and H to O within 1.3.", "film's_making": "The film is modelled by 8 cubic, periodic and stoichiometric cells of 171 atoms, with no surface and no hydrogen of their own. A learned potential cooled each from a melt, at 10 K/ps from 1,900 to 700 K, at no pressure. r²SCAN relaxed the cells to zero pressure, though a cube keeps a shear stress of about 1 GPa, and aged them: it put a vacancy (neutral, and +2) or a proton at each O, or a hydride beside each metal atom, relaxed, undid that and relaxed again, and kept any form that was over 0.04 eV lower with no O–O or metal–metal bond. A wider search can still find lower ones. A sputtered or ALD film isn't made so, and its structure may differ.", "known_errors": "Against PySCF's r²SCAN with all electrons in 11 small molecules, the gradients at In, Ga and Zn were on average 10 to 12% too small with the usual potentials, and 2 to 4% with semicore ones, which free the next s and p shells. With either they were about 4% too small at O, and 3% too large at H. In four cells of amorphous InGaZnO₄, semicore potentials raised In's by 10%, Ga's by 9% and Zn's by 4%. No value here is corrected for that. In five defects' cells with the usual potentials, a cutoff of 600 eV or four k-points moved an element's in r²SCAN by under 1% on average. No larger cell was tried, and no second code has repeated a film.", "lab_check": "Against seven measured couplings of Zn, Ga and O in crystalline oxides and hydroxides, r²SCAN's median miss was 20%, which misses our bar of 15%, LAK's 20% and HSE06's 18%. r²SCAN's were 20 to 26% too small at three Ga, 43% at the one Zn, and up to 17% too large at three O. With semicore potentials, which we tried afterwards, its median miss was 18%. We found none at In or H, or in a film.", "series": "Quadrupole couplings: oxygen vacancies in amorphous In–Ga–Zn oxide (In:Ga:Zn = 1:2:1)", "cell": {"name": "cell 4, site 81", "atoms_with_no_defect": "In18 Ga36 Zn18 O99", "side_Å": 12.97, "film's_density_g/cm³": 5.66}, "charge": "+2", "metals_about_the_vacant_site_in_the_perfect_film": "In2Ga", "atoms_within_4_Å_of_the_defect_or_described_below,_by_their_numbers_in_this_cell,_xyz_in_Å": "the vacant site: 0.00 0.00 0.00; O 90: 1.35 0.48 -1.00; Ga 24: -0.23 1.46 -1.34; In 2: 1.70 -0.54 0.94; O 119: 0.76 -2.41 0.53; O 85: -2.11 -1.55 0.24; O 112: -1.77 0.64 -1.98; O 131: -0.61 2.80 -0.15; In 15: -0.85 -2.65 -0.94; O 161: -0.05 -1.58 -2.49; O 99: -1.88 0.24 2.64; O 165: 1.15 -0.33 3.02; O 77: 2.90 1.35 1.12; In 7: 1.85 -0.78 -2.76; Ga 19: -3.47 -0.46 -0.38; O 124: -3.33 1.30 0.23; O 116: 0.32 2.31 2.74; Ga 22: -1.09 -0.35 -3.43; Ga 39: -0.35 0.75 3.53; O 134: 0.05 2.61 -2.77; Ga 33: -0.54 3.46 1.56; In 13: 3.09 2.18 -0.82; Ga 18: -3.01 1.57 2.01; In 9: -2.68 -1.90 2.26", "about_this_form": ["The film doesn't go back once this defect is undone, so its changes include a lasting rearrangement."], "nuclei": [{"nucleus": "¹⁷O of atom 90", "is": "the most changed O within 4 Å", "neighbours_(and_how_many_O_each_metal_has)": "Ga at 1.89 Å (4 O), In at 2.22 Å (5 O), In at 2.23 Å (5 O), In at 2.44 Å (6 O)", "from_the_defect_Å": 1.75, "in_the_perfect_film": "Ga at 1.89 Å (4 O), In at 2.14 Å (6 O), In at 2.18 Å (5 O), In at 2.47 Å (6 O)", "moved_from_there_Å": 1.72, "in_the_perfect_film_in_r²SCAN": {"C_Q_MHz": 2.93, "η": 0.98}, "C_Q_MHz": {"r²SCAN": 2.98, "LAK": 2.9, "HSE06": 3.08}, "η": {"r²SCAN": 0.6, "LAK": 0.62, "HSE06": 0.56}}, {"nucleus": "¹¹⁵In of atom 2", "is": "the most changed metal within 4 Å", "neighbours": "O at 2.13, 2.14, 2.17, 2.22 and 2.24 Å; nearest metal Zn at 3.18 Å", "from_the_defect_Å": 2.02, "in_the_perfect_film": "O at 2.05, 2.16, 2.16, 2.19, 2.20 and 2.47 Å; nearest metal Zn at 3.13 Å", "moved_from_there_Å": 0.06, "in_the_perfect_film_in_r²SCAN": {"C_Q_MHz": -162, "η": 0.97}, "C_Q_MHz": {"r²SCAN": -156, "LAK": -154, "HSE06": -167}, "η": {"r²SCAN": 0.72, "LAK": 0.71, "HSE06": 0.72}}], "other_atoms_within_4_Å": {"columns": "the atom (and its neighbours), its distance from the defect in Å, C_Q in MHz in the perfect film in r²SCAN, the same here in r²SCAN, LAK and HSE06, and η here in r²SCAN", "rows": ["Ga 24 (4 O) 1.99 11.6 -7.3 -7.2 -7.5 0.72", "O 119 (In4) 2.58 2.26 -3.46 -3.26 -3.63 0.90", "O 85 (In2Ga) 2.63 6.67 5.81 5.35 6.08 0.10", "O 112 (Ga2Zn) 2.74 4.46 4.60 4.33 4.80 0.08", "O 131 (Ga2Zn) 2.87 4.68 4.99 4.69 5.15 0.81", "In 15 (5 O) 2.94 184 131 130 139 0.93", "O 161 (In2Ga) 2.95 4.50 4.52 4.13 4.79 0.28", "O 99 (InGa2) 3.25 6.37 5.82 5.41 6.08 0.45", "O 165 (InGa2) 3.25 5.87 6.20 5.90 6.38 0.09", "O 77 (In2Zn2) 3.38 -1.97 -2.50 -2.37 -2.67 0.71", "In 7 (5 O, was 6 O) 3.41 157 -276 -271 -290 0.42", "Ga 19 (4 O) 3.52 14.6 15.7 15.9 16.1 0.33", "O 124 (Ga2Zn) 3.58 5.62 5.83 5.44 6.01 0.63", "O 116 (Ga2Zn) 3.60 5.22 5.29 4.85 5.53 0.90", "Ga 22 (4 O) 3.61 15.9 16.7 16.7 17.5 0.48", "Ga 39 (4 O) 3.63 11.5 13.7 13.7 14.3 0.17", "O 134 (Ga2Zn, was InGa2) 3.81 3.31 3.70 3.51 3.77 0.69", "Ga 33 (4 O) 3.83 -17.4 -12.6 -12.6 -13.1 0.67", "In 13 (6 O, was 5 O) 3.87 236 201 197 211 0.83", "Ga 18 (4 O) 3.94 8.0 6.8 6.8 7.0 0.39", "In 9 (6 O) 3.98 -206 -175 -175 -185 0.81"]}, "run_times": ["r²SCAN ground state, with core levels and field gradients, in VASP, 2 runs (170 to 171 atoms): 618 to 1,137 s each on 16 vCPUs (AMD EPYC).", "LAK ground state, with core levels and field gradients, in VASP (170 atoms): 652 s on 16 vCPUs (Intel Xeon).", "HSE06 ground state, with core levels and field gradients, in VASP (170 atoms): 2,066 s on 16 vCPUs (AMD EPYC)."]}